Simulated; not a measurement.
{"formula": "IrTe6Br3", "space_group": "R-3c", "property": "point defect", "of": {"defect": "O on Br's site"}, "method": {"name": "r²SCAN+rVV10 supercell at one k-point, searched from several starting structures in PBEsol, corrected for its size, and set against HSE06's band edges", "program": "VASP 6.6.1, with our DFT code for the band edges and the permittivity, and pydefect 0.10.1 for the correction", "known_error": "Twenty-four acceptors' levels were 0.26 eV from measured ones on average, and mostly too deep, and localised holes were up to 0.8 eV too deep; formation energies were 0.5 eV off for Schottky and Frenkel pairs, nearly all in halides, and a like calculation of neutral oxygen vacancies was 0.8 eV off."}, "notes": ["Charges from +1 to −1 were calculated, in a supercell of 60 atoms whose images lie 9.8 Å apart. There, at one mean-value k-point, away from Γ, VASP relaxed nine defect structures with PBEsol, and then, with r²SCAN+rVV10, the best at each charge that the defect held. A relaxation stops, often at its first step in the second functional, once it is predicted to gain under 4 meV more in the first or 8 meV in the second, and that gain is counted. One that runs out of steps may have up to 50 meV left. The size correction (after Kumagai and Oba) uses a static permittivity of 13 to 44 by axis.", "Only the nearest neighbours are listed, so longer bonds may be left out.", "The remaining notes are on the crystal's structure and ground state.", "In our tests on compounds of Rh, Ir, Pd, Pt or Au with oxygen or a halogen, the gap in r²SCAN+rVV10 was typically 30 to 50% narrower than HSE06's, which may itself be too wide.", "With spin–orbit coupling a gap in r²SCAN+rVV10 is usually too narrow, so it needn't be nearer the real one than the gap without."], "caution": "Some of these results are doubtful; see the notes after them.", "structure": {"cell": {"a": 14.773, "c": 9.832}, "sites": [["Ir", "6a", 0, 0, 0.25], ["Te", "36f", 0.0746, 0.1715, 0.0951], ["Br", "18e", 0.7296, 0, 0.25]], "relaxed_in": "r²SCAN+rVV10", "starting_structure": "a calculated one from the Materials Project"}, "values": {"host_band_gap_eV": 1.67, "stable_charges": [0, -1], "further_charges_may_be_stable": true, "transition_levels": [{"charges": "0/-1", "above_valence_band_eV": 0.56, "below_conduction_band_eV": 1.11, "kind": "hole localised at the defect"}], "formation_energy_with_fermi_level_at_valence_band_top_eV": {"0": 1.46, "-1": 2.02}, "formation_energy_with_fermi_level_in_mid_gap_eV": 1.18, "growth_for_these_energies": {"chemical_potentials_from_elements_at_0_K_eV": {"O": -1.68, "Br": -0.68}, "in_equilibrium_with": ["elemental Te", "solid IrTe₃ (structure by analogy)", "solid TeO₂ from the Materials Project"]}, "unpaired_electrons": {"0": 1, "-1": 0}}, "ground_state": {"method": "r²SCAN+rVV10", "program": "our DFT code", "energy_above_hull_meV_per_atom": 0, "magnetic_order": "none"}, "notes_on_the_results": {"notes": ["Aligned by the mean electrostatic potential, HSE06's valence-band top lies 0.24 eV below r²SCAN+rVV10's, and its conduction-band bottom 0.16 eV above r²SCAN+rVV10's, whose gap is 1.27 eV with the supercell's settings. These values leave out spin–orbit coupling, which narrows the ground state's gap by 0.32 eV. Unless it is said below, a deep level stays put while those edges move, so its depth changes by that edge's shift.", "At the level (0/−1) the hole is localised on a single Te (one with 1 Br, 1 Ir and 1 Te neighbours). Its energy is taken from the orbital that it empties, in the distorted cell with that orbital filled, since r²SCAN would spread it out, and moves with the valence-band top from r²SCAN to HSE06. In our tests holes that spread this far over their neighbours came out 0.2 to 0.3 eV too deep in a cell of the usual size. It isn't known whether the defect can turn positive, since no starting structure put a second hole into the first one's distortion.", "At a charge of −1, it has 2 Te at 2.07 Å, where Br had 2 Te at 2.93 Å, and lies 0.7 Å off the site. At a charge of 0 the defect has the localised hole. 39% of its orbital is on one Te, with 12% on one Ir nearby. The Te's bond to Ir, of 2.70 Å, shortens by 0.06 Å, its bond to Te, of 2.89 Å, hardly changes, and its bond to Br, of 2.95 Å, shortens by 0.03 Å.", "By these energies the crystal can't form from Br₂ at 1000 K and 1 bar (−1.08 eV for Br), so the growth that needs the least of that gas is taken, whether or not it is the best.", "The following capture's numbers are only for information, and aren't settled, since the carrier is loosely trapped, and in GaN such a one's emission came out 0.8 eV too low. At a charge of 0 the defect can capture an electron from the conduction-band bottom, which frees 1.11 eV. The atoms then move, by 3.7 amu^½ Å in mass-weighted distance, and give 0.28 eV to phonons, so the emission peaks at 0.83 eV. Of that relaxation, 0.14 eV is the correction for the cell's size, mostly for the ions' polarisation beyond it. The motion and its forces are only those within the cell. By the forces that set off that motion, the phonons' mean energy is 20 meV, and so the Huang–Rhys factor is 14. That makes the band 0.18 eV wide at half its height in the cold, and 0.29 eV at 300 K. The two states' parabolas cross 0.61 eV up, which is the classical barrier to capture without light. Any error in HSE06's gap passes into these energies.", "These further numbers aren't settled. A state at a charge of +1 isn't counted, since this method can't put a further, loosely held hole on the same footing as the trapped first one. If it is counted, then by r²SCAN+rVV10's own states, at +1, 0 and −1, without the trapped one, (+1/0) lies 0.08 eV above the valence-band top. A carrier in a wide orbital is counted from its band edge there, and moves with it from r²SCAN to HSE06. The energy of so spread a hole depends on the cell. At its one k-point, the perfect crystal's highest filled level lies 0.12 eV below the valence-band top.", "The remaining notes are on the crystal's structure and ground state.", "The ground state's band edges weren't searched for again with spin–orbit coupling, so its gap with that may be too wide."]}, "run_times": {"this_property": ["Our DFT code, r²SCAN single point, 2 runs (20 atoms): 15 s (3×3×3 k-mesh) and 26 s (4×4×4 k-mesh) on 4 vCPUs (AMD EPYC).", "Our DFT code, r²SCAN single point with band energies, 2 runs (20 atoms, 3×3×3 k-mesh): 13 s (bands at 21 k-points) and 18 s (bands at 37 k-points) on 16 vCPUs (AMD EPYC).", "Our DFT code, r²SCAN single point with band energies (20 atoms, 28 k-points, bands at 4 k-points): 24 s on 4 vCPUs (AMD EPYC).", "Our DFT code, HSE06 single point with band energies (20 atoms, 3×3×3 k-mesh, bands at 2 k-points): 3.2 min on 16 vCPUs (AMD EPYC).", "Our DFT code, r²SCAN DFPT Γ-point phonons, permittivity and Born charges with their ground state (20 atoms, 54 k-points, further k-points of its own for the field's response): 4.2 min on 16 vCPUs (AMD EPYC).", "Our DFT code, r²SCAN DFPT Γ-point phonons with their ground state (20 atoms, 175 k-points): 4.8 min on 16 vCPUs (AMD EPYC).", "pydefect, finite-size charge corrections, 31 runs: 2 to 7 s each on 4 vCPUs (AMD EPYC), summing to 2.3 min.", "Its runs, timed or not, include those on the perfect crystal, and any on an element, but not those behind its hull of competing phases."]}}